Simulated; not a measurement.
{"formula": "CoOs(NH3)6(SCN)6", "space_group": "P-1", "property": "Mössbauer parameters", "of": {"nucleus": "189Os"}, "method": {"name": "r²SCAN+rVV10", "program": "dft", "known_error": "These runs use the DFT code's usual PAW data, as the ground state did."}, "notes": ["The parameters are for atoms at rest. Velocities are for the γ ray of 36.2 keV. The coupling is eQVzz, for the ground level's tabulated quadrupole moment Q of +860 mb (Stone, IAEA, INDC(NDS)-0833, 2021).", "The hyperfine field rests on the calculated magnetic order, leaves out its orbital and dipolar parts, which can be as large, and isn't given as a value. It has hardly been tested at this nucleus, and may be several times off.", "The isomer shift is against a source of ¹⁸⁹Ir, from the density at the nucleus by a straight line that is fitted to the measured shifts of 5 sites. So few sites, none of them in an alloy, make the known error itself unsure, and three of them are complex ions, which we calculated in salts of our own choice. We haven't compared this nucleus's calculated couplings with measured ones.", "Spin–orbit coupling is left out, which can move the gradients at and beside Os. In our tests it moved some heavy elements' by next to nothing, and Bi's in Bi₂Se₃ by over half.", "The gradients are those of the magnetic state, whose order, uneven filling of the orbitals or slight distortion can give a site a gradient or an asymmetry that the structure's symmetry forbids.", "The gradient at Os depends on how its open d shell is filled, which spin–orbit coupling, left out here, can change. In our tests on four salts of Fe with nearly degenerate d orbitals, the splittings were mostly 1.6 to 3 times too large.", "The remaining notes are on the crystal's structure and ground state.", "Without a U, the gap in r²SCAN+rVV10 of a compound with moments on an open d shell can be several times too narrow.", "The magnetic orders were compared without spin–orbit coupling, which is strong on Os, and can change which is lowest.", "r²SCAN+rVV10 can choose the wrong magnetic order, or give one to a crystal that really has none."], "caution": "The crystal's structure or ground state is in some doubt; see the notes after the results.", "values": {"sites": {"Os": {"isomer_shift_mm_per_s": 1.02, "quadrupole_coupling_mm_per_s": 18.61, "Vzz_1e21_V_per_m2": 26.1, "asymmetry": 0.71, "Vzz_axis": "at 59° to its shortest bond (to S)", "contact_hyperfine_field_T": null}}}, "structure": {"cell": {"a": 7.988, "b": 8.06, "c": 8.099, "alpha": 100.25, "beta": 96.59, "gamma": 98.47}, "sites": [["Co", "1a", 0, 0, 0], ["Os", "1h", 0.5, 0.5, 0.5], ["C", "2i", 0.1627, 0.6843, 0.4017], ["C", "2i", 0.3164, 0.5824, 0.8439], ["C", "2i", 0.4126, 0.1591, 0.6799], ["N", "2i", 0.0348, 0.911, 0.7671], ["N", "2i", 0.0869, 0.2293, 0.9661], ["N", "2i", 0.1259, 0.8154, 0.3818], ["N", "2i", 0.1809, 0.5893, 0.8831], ["N", "2i", 0.2312, 0.9658, 0.0776], ["N", "2i", 0.4097, 0.1213, 0.8126], ["H", "2i", 0.001, 0.7814, 0.7293], ["H", "2i", 0.0318, 0.0345, 0.3182], ["H", "2i", 0.0412, 0.3231, 0.0414], ["H", "2i", 0.0457, 0.24, 0.8448], ["H", "2i", 0.1604, 0.9406, 0.7527], ["H", "2i", 0.2169, 0.2601, 0.9835], ["H", "2i", 0.2415, 0.8399, 0.0437], ["H", "2i", 0.2665, 0.9973, 0.2057], ["H", "2i", 0.3219, 0.0319, 0.0232], ["S", "2i", 0.2, 0.4959, 0.4369], ["S", "2i", 0.4079, 0.2014, 0.4868], ["S", "2i", 0.487, 0.4213, 0.2031]], "relaxed_in": "r²SCAN+rVV10", "starting_structure": "a measured one from the Crystallography Open Database"}, "ground_state": {"method": "r²SCAN+rVV10", "program": "dft", "energy_above_hull_meV_per_atom": 148, "magnetic_order": "ferromagnetic", "kind_of_order_is_decided_in_this_method": false}, "notes_on_the_results": {"notes": ["At Os the calculation gives a contact hyperfine field of −18.6 T, counted as positive along the crystal's net spin moment.", "By Löwdin's projections in the DFT code, Os's d orbitals hold 6.90 electrons, and dxy + dx²−y² − (dxz + dyz)/2 − dz² is +0.43, with z along the axis of Vzz. These counts move charge from anions to cations, so they compare only between sites with like neighbours, and to about 0.03 electron. A positive imbalance makes Vzz more positive, but uneven p orbitals, which aren't counted, often outweigh it.", "The remaining notes are on the crystal's structure and ground state.", "The crystal's relaxation began in space group R-3 with 44 atoms in the primitive cell, and didn't keep that symmetry.", "The magnetic order is undecided, since the lowest states are too close to rank with confidence. The spins lie 8.0 Å or more apart and hardly couple, so they would be paramagnetic at all but the lowest temperatures."]}, "run_times": {"this_property": ["r²SCAN+rVV10 single point with electric field gradients (44 atoms, 96 k-points, spin-polarised): 5.7 min on 4 vCPUs (Intel Xeon).", "r²SCAN+rVV10 single point (44 atoms, 96 k-points, spin-polarised): 1.9 min on 16 vCPUs (AMD EPYC).", "Together these used 54 vCPU-minutes."]}}